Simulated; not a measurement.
{"material": "amorphous Ga₂Zr₂O₇ on Si", "family": "amorphous insulators on silicon, germanium and other cubic channels", "design": {"channel": "Si", "host": "Ga", "guest": "Zr", "share": 0.5, "nitrogen": 0}, "what": "one cell of amorphous Ga₂Zr₂O₇", "formula": "Ga20Zr20O70", "method": "Quenched from the melt with the learned potential PET-MAD, which also gave the vibrations, and relaxed with its cell in r²SCAN (our DFT code). The gap with vibrations is from one snapshot, so its difference from the gap at rest is noisy. A gap is at Γ. It passes over one filled level for every 20 anions, and up to as many empty ones that are spread over fewer than ten atoms. The optical permittivity is from r²SCAN in VASP.", "check_against_measurements": {"summary": "This method failed its check, against internal photoemission from one group on 12 channels and photoemission from seven groups on silicon. Between channels, a change in the insulator's conduction edge over the channel's valence edge was 0.68 eV off (root mean square), where 0.5 was allowed and predicting no change gives 0.70. A change of insulator was 0.69 eV off for electrons, against 0.64, and 0.87 for holes, against 0.92. Without silica, both were about twice as far off as predicting no change. Against internal photoemission, the conduction edges of insulators other than silica lay 0.5 eV too low on silicon, on average, and 0.5 eV too high on germanium. Barriers for holes were 0.7 eV too high on average, and Al₂O₃'s and HfO₂'s on silicon 0.9 to 2.3 eV too high. Nine of the alloy channels weren't compared, SiGe among them. The channel's gap, which the barrier for electrons subtracts, is unchecked, as are the density, the permittivity and the bonds.", "properties": {}}, "caveats": ["By our own rule, a cell is partly crystallised if its cations' strongest Bragg peak is over half a perfect crystal's. Glassy ones have 0.15 to 0.4 of it, and some lie between.", "The hybrid's gaps of these glasses can miss those of real films by about 2 eV either way. Silica's is 9.9 eV against a measured 8.9 (Afanas'ev and Stesmans, 2000)."], "quench_ps": 13.8, "partly_crystallised": false, "density_g_cm3": 5.117, "optical_permittivity_zz": 4.055, "gap_ev": {"r2scan": 4.003, "hse06": 5.088, "dielectric_dependent_pbe0": 5.799, "dielectric_dependent_pbe0_with_vibrations": 5.631}, "cations": {"Ga": {"anions_around": 4.5, "median_bond_angstrom": 1.885}, "Zr": {"anions_around": 6.2, "median_bond_angstrom": 2.119}}, "largest_force_left_ev_angstrom": 0.028, "structure_from_learned_potential": {"lattice_angstrom": [[11.199, 0.0, 0.0], [0.0, 11.199, 0.0], [0.0, 0.0, 11.199]], "sites_fractional": [["Ga", 0.9519, 0.1092, 0.1134], ["O", 0.5757, 0.7763, 0.1496], ["O", 0.5947, 0.1086, 0.0757], ["Ga", 0.7716, 0.4195, 0.2791], ["O", 0.4509, 0.381, 0.7786], ["O", 0.5308, 0.3628, 0.0706], ["O", 0.4517, 0.5402, 0.981], ["Zr", 0.9926, 0.4712, 0.48], ["O", 0.5041, 0.0581, 0.5051], ["O", 0.0601, 0.1221, 0.5443], ["O", 0.7436, 0.2919, 0.1811], ["O", 0.0512, 0.4504, 0.0678], ["O", 0.8341, 0.719, 0.1771], ["O", 0.7606, 0.4526, 0.9027], ["Zr", 0.2694, 0.07, 0.0928], ["Ga", 0.0514, 0.0314, 0.8724], ["Zr", 0.5766, 0.8917, 0.4343], ["O", 0.9519, 0.6467, 0.9653], ["Ga", 0.9742, 0.5958, 0.1404], ["Zr", 0.3922, 0.7798, 0.1816], ["O", 0.3436, 0.6, 0.6971], ["Ga", 0.6825, 0.6772, 0.2311], ["Ga", 0.9783, 0.7767, 0.5198], ["O", 0.3082, 0.2051, 0.9572], ["Zr", 0.64, 0.7774, 0.7726], ["O", 0.2139, 0.5103, 0.864], ["O", 0.9939, 0.8792, 0.6541], ["O", 0.482, 0.7973, 0.8744], ["O", 0.9783, 0.3547, 0.8857], ["Zr", 0.3743, 0.649, 0.8682], ["Zr", 0.1279, 0.3708, 0.2252], ["O", 0.6507, 0.4993, 0.5785], ["O", 0.5974, 0.7877, 0.5905], ["O", 0.9838, 0.264, 0.1592], ["Ga", 0.5975, 0.9515, 0.1403], ["Ga", 0.1785, 0.1432, 0.6571], ["O", 0.7529, 0.729, 0.9054], ["Zr", 0.7159, 0.6478, 0.5148], ["O", 0.8391, 0.4934, 0.1434], ["O", 0.5017, 0.242, 0.2989], ["O", 0.2503, 0.9407, 0.9576], ["Zr", 0.5794, 0.4355, 0.8978], ["Ga", 0.4088, 0.463, 0.1223], ["O", 0.2952, 0.7236, 0.0297], ["O", 0.4976, 0.0413, 0.8544], ["Ga", 0.1221, 0.8071, 0.2645], ["Ga", 0.3701, 0.0027, 0.5834], ["Zr", 0.4277, 0.2062, 0.8253], ["Zr", 0.8578, 0.5888, 0.828], ["O", 0.6108, 0.2453, 0.8664], ["Ga", 0.9809, 0.2757, 0.7437], ["O", 0.9354, 0.1142, 0.7724], ["O", 0.8997, 0.9624, 0.1621], ["Zr", 0.8631, 0.8165, 0.0298], ["Zr", 0.8597, 0.9973, 0.6429], ["Ga", 0.1734, 0.8646, 0.6658], ["O", 0.8226, 0.8747, 0.5034], ["Zr", 0.1646, 0.3652, 0.9373], ["O", 0.2102, 0.1822, 0.2237], ["O", 0.8206, 0.1004, 0.4963], ["O", 0.0121, 0.857, 0.3749], ["O", 0.7257, 0.9592, 0.7621], ["O", 0.901, 0.6314, 0.4833], ["O", 0.1962, 0.9537, 0.2305], ["O", 0.6786, 0.7591, 0.3731], ["O", 0.346, 0.1417, 0.6766], ["O", 0.2846, 0.1862, 0.4529], ["O", 0.7778, 0.6828, 0.6892], ["O", 0.1886, 0.7455, 0.8118], ["O", 0.0615, 0.7491, 0.1225], ["O", 0.0367, 0.5232, 0.2943], ["O", 0.673, 0.9812, 0.2936], ["Zr", 0.1566, 0.0774, 0.3749], ["O", 0.6837, 0.5441, 0.3292], ["O", 0.7134, 0.9294, 0.0142], ["Zr", 0.4783, 0.4992, 0.6177], ["Zr", 0.1599, 0.5903, 0.6962], ["O", 0.8636, 0.3647, 0.4], ["O", 0.263, 0.3947, 0.0951], ["O", 0.8347, 0.163, 0.9951], ["O", 0.2776, 0.4361, 0.3286], ["O", 0.0892, 0.3126, 0.4027], ["O", 0.1608, 0.011, 0.7546], ["O", 0.2509, 0.7118, 0.2938], ["O", 0.5595, 0.594, 0.788], ["O", 0.1484, 0.2696, 0.7604], ["O", 0.0889, 0.1064, 0.0144], ["O", 0.2276, 0.9635, 0.512], ["Ga", 0.3791, 0.9258, 0.8537], ["Ga", 0.2533, 0.3529, 0.4697], ["O", 0.4365, 0.5924, 0.2174], ["O", 0.9859, 0.5467, 0.7054], ["O", 0.4171, 0.3475, 0.5311], ["O", 0.4387, 0.8484, 0.3502], ["Ga", 0.1491, 0.7929, 0.9715], ["O", 0.935, 0.3293, 0.6004], ["Ga", 0.9378, 0.2205, 0.4634], ["Ga", 0.4538, 0.2086, 0.4439], ["Zr", 0.8745, 0.351, 0.0395], ["Ga", 0.5901, 0.2418, 0.1678], ["O", 0.9772, 0.1045, 0.33], ["O", 0.167, 0.4679, 0.5562], ["O", 0.4354, 0.5978, 0.4803], ["O", 0.0048, 0.8849, 0.9303], ["Ga", 0.3406, 0.586, 0.355], ["O", 0.3491, 0.8842, 0.6945], ["O", 0.1339, 0.7247, 0.5731], ["Zr", 0.6874, 0.0842, 0.9175], ["Zr", 0.8528, 0.9705, 0.3455], ["O", 0.4222, 0.9591, 0.1263]]}, "structure_after_r2scan": {"lattice_angstrom": [[11.219, 0.029, -0.081], [0.029, 11.239, 0.003], [-0.081, 0.003, 11.167]], "sites_fractional": [["Ga", 0.9519, 0.1082, 0.1106], ["O", 0.5741, 0.7748, 0.1492], ["O", 0.5933, 0.1064, 0.0789], ["Ga", 0.7704, 0.4178, 0.276], ["O", 0.4507, 0.3809, 0.781], ["O", 0.5273, 0.3601, 0.073], ["O", 0.4558, 0.5424, 0.9849], ["Zr", 0.9942, 0.4705, 0.4711], ["O", 0.5056, 0.0584, 0.5074], ["O", 0.069, 0.1294, 0.5414], ["O", 0.7443, 0.2933, 0.1735], ["O", 0.0513, 0.4491, 0.068], ["O", 0.8334, 0.7198, 0.1786], ["O", 0.7594, 0.4519, 0.9049], ["Zr", 0.2666, 0.0687, 0.0904], ["Ga", 0.0491, 0.0274, 0.8702], ["Zr", 0.5807, 0.8931, 0.4373], ["O", 0.9493, 0.6447, 0.9691], ["Ga", 0.9747, 0.5956, 0.1407], ["Zr", 0.3927, 0.7804, 0.1841], ["O", 0.3419, 0.5983, 0.6995], ["Ga", 0.6832, 0.6772, 0.2316], ["Ga", 0.9753, 0.7746, 0.5194], ["O", 0.3057, 0.2051, 0.957], ["Zr", 0.6373, 0.7757, 0.7734], ["O", 0.2142, 0.5106, 0.865], ["O", 0.993, 0.881, 0.6502], ["O", 0.479, 0.7977, 0.8716], ["O", 0.9766, 0.3536, 0.885], ["Zr", 0.3742, 0.649, 0.8707], ["Zr", 0.1317, 0.3684, 0.2223], ["O", 0.6499, 0.4983, 0.5797], ["O", 0.597, 0.7869, 0.5918], ["O", 0.9866, 0.2616, 0.1565], ["Ga", 0.5963, 0.9489, 0.1407], ["Ga", 0.1772, 0.1444, 0.6634], ["O", 0.7534, 0.7301, 0.9055], ["Zr", 0.715, 0.6447, 0.5154], ["O", 0.8408, 0.4928, 0.1437], ["O", 0.5275, 0.2535, 0.3125], ["O", 0.2489, 0.9388, 0.9562], ["Zr", 0.579, 0.4331, 0.9022], ["Ga", 0.4098, 0.4652, 0.1246], ["O", 0.295, 0.7226, 0.0308], ["O", 0.4933, 0.0417, 0.8555], ["Ga", 0.1216, 0.8108, 0.2656], ["Ga", 0.3684, 0.0055, 0.5787], ["Zr", 0.4247, 0.2067, 0.8264], ["Zr", 0.8558, 0.5879, 0.8295], ["O", 0.6075, 0.2436, 0.8707], ["Ga", 0.979, 0.2761, 0.7424], ["O", 0.9364, 0.1131, 0.767], ["O", 0.9012, 0.9628, 0.1618], ["Zr", 0.8634, 0.8158, 0.0311], ["Zr", 0.8538, 0.9942, 0.6437], ["Ga", 0.1737, 0.8662, 0.6596], ["O", 0.817, 0.8754, 0.502], ["Zr", 0.1644, 0.3665, 0.9366], ["O", 0.2125, 0.1856, 0.2176], ["O", 0.8237, 0.0996, 0.4981], ["O", 0.006, 0.8514, 0.373], ["O", 0.7222, 0.9595, 0.7643], ["O", 0.9, 0.6289, 0.4849], ["O", 0.1911, 0.958, 0.2309], ["O", 0.6738, 0.7553, 0.3747], ["O", 0.3435, 0.1425, 0.6751], ["O", 0.2941, 0.1878, 0.443], ["O", 0.7768, 0.6829, 0.6898], ["O", 0.1897, 0.7453, 0.811], ["O", 0.0618, 0.75, 0.123], ["O", 0.0382, 0.5235, 0.2939], ["O", 0.6748, 0.9782, 0.2936], ["Zr", 0.1587, 0.0854, 0.3737], ["O", 0.6858, 0.5428, 0.3282], ["O", 0.7115, 0.9281, 0.0157], ["Zr", 0.4782, 0.5001, 0.6208], ["Zr", 0.1588, 0.5909, 0.6966], ["O", 0.868, 0.3611, 0.3937], ["O", 0.2646, 0.398, 0.0945], ["O", 0.834, 0.1609, 0.9921], ["O", 0.2787, 0.4377, 0.3292], ["O", 0.0949, 0.3105, 0.3991], ["O", 0.1596, 0.0092, 0.754], ["O", 0.2519, 0.7161, 0.2951], ["O", 0.5587, 0.593, 0.7902], ["O", 0.1472, 0.2706, 0.764], ["O", 0.0875, 0.1019, 0.0124], ["O", 0.2264, 0.9647, 0.506], ["Ga", 0.3763, 0.9258, 0.8512], ["Ga", 0.2556, 0.3529, 0.4702], ["O", 0.4357, 0.594, 0.2207], ["O", 0.9872, 0.5492, 0.7137], ["O", 0.4173, 0.3481, 0.5352], ["O", 0.4419, 0.8532, 0.3507], ["Ga", 0.1492, 0.7922, 0.9707], ["O", 0.9374, 0.3306, 0.5974], ["Ga", 0.9391, 0.2193, 0.4643], ["Ga", 0.4602, 0.2114, 0.4466], ["Zr", 0.8754, 0.3502, 0.039], ["Ga", 0.5915, 0.2399, 0.1689], ["O", 0.9772, 0.105, 0.3307], ["O", 0.1649, 0.4677, 0.555], ["O", 0.4347, 0.5983, 0.4829], ["O", 0.0026, 0.882, 0.9284], ["Ga", 0.3388, 0.5878, 0.3566], ["O", 0.3473, 0.8871, 0.6903], ["O", 0.1323, 0.7248, 0.5717], ["Zr", 0.6845, 0.082, 0.9188], ["Zr", 0.8547, 0.9705, 0.3447], ["O", 0.4201, 0.9577, 0.1264]]}, "run_times": ["r²SCAN and HSE06 on the channel's crystal in our DFT code (8 atoms): 26 s on 16 vCPUs (Intel Xeon).", "melt, quench and vibrations of the glass with PET-MAD, 6 runs (110 atoms): 1,661 to 1,994 s each on 4 vCPUs (AMD EPYC).", "r²SCAN relaxation of the glass in our DFT code, 6 runs (110 atoms): 145 to 671 s each on 16 vCPUs (AMD EPYC, Intel Xeon).", "levels of the glass in our DFT code, once with HSE06 and twice with dielectric-dependent PBE0, 6 runs (110 atoms): 253 to 833 s each on 16 vCPUs (AMD EPYC, Intel Xeon).", "melt and quench of the insulator on the channel with PET-MAD, 10 runs (225 atoms): 524 to 4,263 s each on 16 vCPUs (AMD EPYC, Intel Xeon).", "r²SCAN relaxation of the stack in our DFT code, 10 runs (225 atoms): 113 to 406 s each on 16 vCPUs (AMD EPYC, Intel Xeon)."]}